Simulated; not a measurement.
{"subject": "Diffusion of one W adatom on Mo(110) with Ga in a quarter of its top layer", "series": ["Adatoms on Mo(110) with Ga in a quarter of its top layer, in which the adatom changes", "W adatoms on Mo(110), with a solute in a quarter of its top layer, in which the solute changes"], "substrate": "The cell has Ga₄Mo₆₀ and one adatom, in 10.89 × 10.89 Å at 109°, and is 22.2 Å high. It was cut from the bcc crystal (a = 3.143 Å in r²SCAN+rVV10), with close-packed rows along x, and its lowest 32 atoms are held. The added element's arrangement is a chosen model, p(2×2), and wasn't compared with others, such as mixed, clustered or misfitted ones. The clean slab was relaxed in each semilocal method, also from one random shake, which found nothing lower by over 0.02 eV. No other reconstruction was tried, whatever the real face does.", "method": {"r²SCAN+rVV10": "Plane-wave PAW in the DFT code, with a cutoff of 450 eV (the middle of a smooth one), 3 × 3 k-points centred on Γ, Gaussian smearing of 0.15 eV extrapolated to zero, and a dipole correction. Spin is collinear, with a free moment. Each site and saddle is converged to 0.03 eV/Å on DFT's own forces, and each saddle's DFT curvature along its path is negative or nearly zero, unless a doubt says otherwise. Forces had an SCF tolerance of 1e-6 eV an atom, which is looser than the default. Each energy had the default, and the program's search for lower electronic states.", "PBEsol": "Converged in the same way at its own lattice constant (-0.4%), with a cutoff of 420 eV. Its points began at r²SCAN+rVV10's, and it had no search of its own for other sites or paths.", "RPBE": "Converged in the same way at its own lattice constant (+1.0%), with a cutoff of 420 eV. Its points began at r²SCAN+rVV10's, and it had no search of its own for other sites or paths.", "search": "The learned potential PET-MAD-S v1.6.0 and then PET-OMAD-S v1.0.0, corrected to this case's 28 r²SCAN+rVV10 points, proposed the structures. From 14 unlike places it found 2 sites and traced 4 paths between sites, and 5 exchanges with one surface atom, of which DFT followed the lowest if it came within about 0.6 eV of the hops. Every energy here is DFT's, but which sites a saddle joins, and the stability of each point in other directions, rest on that corrected potential.", "left_out": "The energies have no zero-point or thermal part, and no spin–orbit coupling. The cell is neutral, and the surface has no defects but those named."}, "known_errors": ["No measurement on a strained, capped, alloyed or partly covered metal was compared. Against 87 measured barriers on flat faces, mostly of metals, r²SCAN+rVV10's median error is 26% (0.08 eV), more often too high than too low, which misses our mark of 20%. Between cases that share an adatom or a substrate and differ by over 0.1 eV, it has the right order in 169 of 186 pairs, with a mean error of 47% of the mean difference. The measurements have errors too, and those of different laboratories sometimes differ severalfold. On the 67 that all three have, the median errors are 25% in r²SCAN+rVV10, 26% in PBEsol and 19% in RPBE.", "Against 26 measured adsorption energies of metal atoms, nearly all on metals, r²SCAN+rVV10's median error is 26% (0.53 eV; always guessing the measured median gives 15%), and it binds too strongly in 21. That misses our mark of 10%.", "A harder search from other starts, begun on another potential, was made for 24 random cases of this sort. It changed none of 31 barriers by over 0.03 eV, and 2 more had a value in only one of the searches. Rearranged structures are only met by chance, and it met one over 0.1 eV below the usual search's lowest in 1 of those cases. In one its lowest site was 1.6 eV (20%) higher.", "In 15 random cases on flat metals, two more layers with a finer k-mesh and more vacuum changed barriers by a mean of 0.01 eV (2% of their mean size) and at most 0.03 eV, and adsorption energies by a mean of 0.04 eV (1% or less of their mean size) and at most 0.14 eV. In 1 case the larger cell gave no barrier. In one more the two cells' lowest sites were unlike structures, 2.8 eV apart.", "In 11 random cases on flat metals, a wider cell changed barriers by a mean of 0.01 eV (3% of their mean size) and at most 0.07 eV, and adsorption energies by a mean of 0.04 eV (1% of their mean size) and at most 0.11 eV. In one more the two cells' lowest sites were unlike structures, 1.1 eV apart."], "meanings": "An adsorption energy is from the clean slab and the free atom, and is negative where the atom binds. A barrier for hopping is the highest saddle on the lowest route that was found from the adatom's lowest site to a copy of it, less that site's energy. A structure counts as rearranged, and not as a site, if an atom of the slab has left its place, or if the adatom lies over 2 Å below where it would touch the slab from above (by covalent radii). In an exchange the adatom takes a surface atom's place, and that atom becomes the adatom. Its barrier also counts from the lowest site.", "energies_eV": {"barrier for hopping, in the easiest direction": {"r²SCAN+rVV10": 1.522, "PBEsol": 1.552, "RPBE": 1.522}, "barrier for exchange with a surface atom": {"r²SCAN+rVV10": 1.087, "PBEsol": 1.014, "RPBE": 1.035}, "adsorption energy": {"r²SCAN+rVV10": -6.044, "PBEsol": -6.952, "RPBE": -5.686}, "energy after an exchange, from the adatom's lowest site": {"r²SCAN+rVV10": -1.536}}, "agreement_between_methods": ["The barrier for hopping spans 0.030 eV among these 3 methods, or 2% of their mean size.", "The adsorption energy spans 1.266 eV among these 3 methods, or 20% of their mean size.", "Of the easiest hop and exchange, exchange is lower in r²SCAN+rVV10, PBEsol and RPBE.", "They agree on the sign of each energy that more than one of them gives."], "rates_per_second": {"about": "At 25, 100, 250 and 400 °C, for crossing one copy of that saddle from the site that its barrier counts from, by transition-state theory with no tunnelling or recrossing. Every method takes r²SCAN+rVV10's prefactors, which treat the adatom alone, on a held slab, as a quantum harmonic oscillator. The prefactors haven't been checked against measurements, and an error of 0.1 eV in a barrier changes a rate 49-fold at 25 °C and 5.6-fold at 400 °C.", "hopping, in the easiest direction": {"prefactor": "1.5e12, 1.5e12, 1.5e12, 1.5e12 (from vibrations of 1.8, 3.0 and 5.4 THz at the site, and 3.6 and 5.2 THz across the saddle)", "r²SCAN+rVV10": "2.8e-14, 4.2e-9, 3.3e-3, 6.1e0", "PBEsol": "8.8e-15, 1.7e-9, 1.7e-3, 3.6e0", "RPBE": "2.8e-14, 4.2e-9, 3.3e-3, 6.1e0", "fastest_over_slowest": "3.2, 2.5, 1.9, 1.7"}, "exchange with a surface atom": {"prefactor": "1.5e12, 1.5e12, 1.5e12, 1.5e12 (assumed to be that for hopping in the easiest direction, so these rates may be tenfold off or more)", "r²SCAN+rVV10": "6.4e-7, 3.2e-3, 5.1e1, 1.1e4", "PBEsol": "1.1e-5, 3.1e-2, 2.6e2, 3.9e4", "RPBE": "4.8e-6, 1.6e-2, 1.6e2, 2.7e4", "fastest_over_slowest": "17, 9.7, 5, 3.5"}}, "routes_in_r²SCAN+rVV10": {"barrier for hopping, in the easiest direction": "Routes of this height span the whole plane. On the corrected potential one of them has 2 moves, of 2.4 and 3.0 Å, and advances by (1.8, -5.1) Å.", "barrier for exchange with a surface atom": "On the corrected potential the Ga atom that is pushed out ends 3.3 Å from where the adatom was."}, "sites_and_saddles_in_r²SCAN+rVV10": {"lowest site": {"place": "0.3 Å from a long bridge (the lattice's own site)", "nearest_neighbours_A": "2 Mo at 2.39, 1 Mo at 2.63", "height_over_the_clean_slab's_outermost_atom_A": 1.55, "most_displaced_atom_of_the_slab": "Mo, by 0.13 Å", "adatom's_Bader_charge_e": -0.16, "adatom's_Hirshfeld_moment_muB": 0.0, "change_in_the_work_function_eV": -0.39, "atoms_around_the_adatom_A": "W 0.00 0.00 0.00; Mo -0.68 -1.47 -1.76; Mo 1.16 1.13 -1.76; Mo -1.63 1.15 -1.72; Ga 2.04 -1.44 -1.43; Mo 0.28 -0.20 -3.91; Ga 0.27 3.73 -1.57; Ga -3.43 -1.49 -1.57"}, "saddle of the hop": {"energy_over_the_lowest_site_eV": 1.522, "place": "0.2 Å from a short bridge", "nearest_neighbours_A": "1 Mo at 2.25, 1 Ga at 2.43", "height_over_the_clean_slab's_outermost_atom_A": 1.54, "most_displaced_atom_of_the_slab": "Ga, by 0.40 Å", "adatom's_Bader_charge_e": -0.13, "adatom's_Hirshfeld_moment_muB": 0.27, "cell's_moment_muB": 0.27, "change_in_the_work_function_eV": -0.33, "adatom's_rough_share_of_the_motion_along_the_path": 0.84, "atoms_around_the_adatom_A": "W 0.00 0.00 0.00; Mo 1.43 -0.17 -1.73; Ga -1.71 -0.21 -1.71; Mo 0.46 2.35 -1.71; Mo -0.41 -2.56 -1.65; Mo -2.24 2.41 -1.74; Mo 2.31 -2.77 -1.77; Mo -0.42 1.10 -3.89; Mo 0.42 -1.46 -3.90"}, "saddle of the exchange": {"energy_over_the_lowest_site_eV": 1.087, "nearest_neighbours_A": "1 Mo at 2.45, 2 Mo at 2.48, 1 Ga at 2.50", "height_over_the_clean_slab's_outermost_atom_A": 0.9, "most_displaced_atom_of_the_slab": "Ga, by 1.51 Å, with its neighbours 1 W at 2.50, 1 Mo at 2.52, 2 Mo at 2.61 Å", "adatom's_Bader_charge_e": -0.2, "adatom's_Hirshfeld_moment_muB": 0.48, "cell's_moment_muB": 0.76, "change_in_the_work_function_eV": -0.02, "adatom's_rough_share_of_the_motion_along_the_path": 0.44, "atoms_around_the_adatom_A": "W 0.00 0.00 0.00; Mo -1.24 -1.76 -1.17; Mo 1.67 -1.45 -1.13; Mo -1.93 1.09 -1.13; Ga 1.44 2.04 0.03; Mo -0.14 -0.19 -3.17; Mo 3.54 1.02 -1.13; Mo -0.22 3.68 -1.13; Mo -1.00 2.35 -3.26; Mo 2.55 -0.16 -3.26"}, "end of the exchange": {"energy_over_the_lowest_site_eV": -1.536, "nearest_neighbours_A": "1 Ga at 2.54, 1 Mo at 2.62, 1 Mo at 2.67, 2 Mo at 2.68, 2 Mo at 2.72, 2 Mo at 3.07, 1 Mo at 3.14", "height_over_the_clean_slab's_outermost_atom_A": -0.23, "most_displaced_atom_of_the_slab": "Ga, by 2.34 Å, with its neighbours 1 W at 2.54, 1 Mo at 2.55, 2 Mo at 2.86 Å", "place": "in the place of the atom that it pushed out", "adatom's_Bader_charge_e": -0.19, "adatom's_Hirshfeld_moment_muB": 0.0, "change_in_the_work_function_eV": 0.04, "atoms_around_the_adatom_A": "W 0.00 0.00 0.00; Ga 0.97 1.36 1.92; Mo -0.88 -1.24 -2.13; Mo 0.94 1.33 -2.12; Mo -2.68 0.03 0.00; Mo 0.93 -2.52 0.00; Mo -0.85 2.58 0.07; Mo 2.72 0.05 0.07; Mo -1.78 1.31 -2.13; Mo 1.83 -1.24 -2.13; Mo -1.81 -2.56 -0.03; Mo 1.93 2.72 -0.01"}, "other site 1": {"energy_over_the_lowest_site_eV": 0.199, "place": "a long bridge (the lattice's own site)", "nearest_neighbours_A": "1 Mo at 2.40, 1 Ga at 2.51, 2 Mo at 2.55", "height_over_the_clean_slab's_outermost_atom_A": 1.34, "most_displaced_atom_of_the_slab": "Ga, by 0.37 Å", "adatom's_Bader_charge_e": -0.19, "adatom's_Hirshfeld_moment_muB": 0.0, "change_in_the_work_function_eV": -0.3, "atoms_around_the_adatom_A": "W 0.00 0.00 0.00; Mo -1.03 -1.46 -1.59; Ga 1.18 1.68 -1.44; Mo 1.77 -1.07 -1.48; Mo -1.60 1.32 -1.48; Mo 0.07 0.10 -3.70; Mo 0.07 -3.84 -1.56; Mo -3.65 -1.21 -1.56"}}, "clean_surface": {"work_function_eV": {"r²SCAN+rVV10": 4.58, "PBEsol": 4.58, "RPBE": 4.31}, "top_layer's_d_band_centre_from_the_Fermi_level_eV": {"r²SCAN+rVV10": {"Mo": -0.1}}}, "free_atom": {"moment_muB": {"r²SCAN+rVV10": 6.0, "PBEsol": 6.0, "RPBE": 6.0}, "note": "Each is that method's lowest state, while the real atom has 4 unpaired electrons (by ASE's table)."}, "run_times": ["r²SCAN+rVV10 relaxation of a bulk metal in the DFT code (1 atoms): 9 s on 8 vCPUs (AMD EPYC).", "r²SCAN+rVV10 relaxation of a clean slab (64 atoms): 372 s on 16 vCPUs (AMD EPYC).", "search for sites and paths on the learned potential PET-MAD-S v1.6.0 (65 atoms): 322 s on 8 vCPUs (AMD EPYC).", "r²SCAN+rVV10 single points that steer the search in the DFT code, 6 runs (65 atoms): 186 to 476 s each on 16 vCPUs (AMD EPYC, AMD EPYC 9755, Intel Xeon, Intel Xeon Platinum 8488C).", "search for sites and paths on the learned potential PET-OMAD-S v1.0.0, corrected to the DFT points so far, 3 runs (65 atoms): 208 to 482 s each on 8 vCPUs (AMD EPYC, Intel Xeon).", "r²SCAN+rVV10 points that settle a minimum, and its search for lower states, in the DFT code, 3 runs (65 atoms): 507 to 1,337 s each on 16 vCPUs (AMD EPYC, Intel Xeon).", "r²SCAN+rVV10 points that settle a saddle, and its search for lower states, in the DFT code, 2 runs (65 atoms): 1,058 to 1,144 s each on 16 vCPUs (Intel Xeon).", "r²SCAN+rVV10 single point of a clean slab, with the search for lower states, in the DFT code (64 atoms): 580 s on 16 vCPUs (Intel Xeon).", "r²SCAN+rVV10 states of a free atom in the DFT code (1 atoms): 31 s on 8 vCPUs (AMD EPYC).", "r²SCAN+rVV10 single points for the adatom's vibrations in the DFT code, 2 runs (65 atoms): 363 to 1,579 s each on 16 vCPUs (AMD EPYC 9755).", "PBEsol relaxation of a bulk metal in the DFT code (1 atoms): 7 s on 8 vCPUs (AMD EPYC).", "PBEsol relaxation of a clean slab, 2 runs (64 atoms): 37 to 193 s each on 16 vCPUs (AMD EPYC).", "PBEsol single point of a clean slab, with the search for lower states, in the DFT code (64 atoms): 189 s on 16 vCPUs (AMD EPYC).", "PBEsol states of a free atom in the DFT code (1 atoms): 13 s on 8 vCPUs (AMD EPYC).", "PBEsol points that settle a minimum, and its search for lower states, in the DFT code, 2 runs (65 atoms): 239 to 331 s each on 16 vCPUs (AMD EPYC, Intel Xeon).", "PBEsol points that settle a saddle, and its search for lower states, in the DFT code, 2 runs (65 atoms): 410 to 411 s each on 16 vCPUs (AMD EPYC).", "RPBE relaxation of a bulk metal in the DFT code (1 atoms): 7 s on 8 vCPUs (AMD EPYC).", "RPBE relaxation of a clean slab, 2 runs (64 atoms): 32 to 281 s each on 16 vCPUs (Intel Xeon).", "RPBE single point of a clean slab, with the search for lower states, in the DFT code (64 atoms): 425 s on 16 vCPUs (Intel Xeon).", "RPBE states of a free atom in the DFT code (1 atoms): 13 s on 8 vCPUs (AMD EPYC).", "RPBE points that settle a minimum, and its search for lower states, in the DFT code, 2 runs (65 atoms): 377 to 1,164 s each on 16 vCPUs (AMD EPYC, Intel Xeon).", "RPBE points that settle a saddle, and its search for lower states, in the DFT code, 2 runs (65 atoms): 985 to 1,574 s each on 16 vCPUs (Intel Xeon)."]}